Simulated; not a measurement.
{"formula": "C12H4B2Br2Cl4", "space_group": "C2/c", "property": "orbital make-up of the electronic states", "method": {"name": "r²SCAN+rVV10, with Löwdin's projections of the states", "program": "our DFT code", "known_error": "In our tests on 61 crystals, our DFT code and VASP agreed within 0.05 eV on a centre and 1 point on a share nine times in ten, but another choice of orbitals often changes a share by 10 to 60% of itself, and typically moves a centre by 0.1 eV, or by 0.3 for an early metal's d and 0.7 for a metal's p."}, "notes": ["Our DFT code projects the states on free atoms' orbitals, made orthogonal by Löwdin's method, and our own script averages over energy, so counts and shares are approximate.", "A shell's centre is the mean energy of the middle 80% of its filled states, over all its element's atoms, and its marks are the means around their 10% and 90% points. Its count includes its share of the bonds, so a formally empty shell has one too.", "Energies are from the valence-band top, and states are counted down to −12 eV, or −17 for C 2p, B 2p, Br 4p and Cl 3p. A shell may have gaps between its marks, so its centre is a mean and needn't be a level. Weight in a distant band can pull a mark far out, and the centre too.", "The shares of the highest filled and the lowest empty state are means over any states that are degenerate with them. Those within 0.3 eV can differ, since a flatter band nearby can outweigh that state.", "The rest of the states lies in shells that aren't named, such as most elements' outer s, or in no orbital, as between the atoms.", "These states are calculated without spin–orbit coupling, which would split Br 4p.", "The remaining notes are on the crystal's structure and ground state.", "In a crystal of molecules, the gap in r²SCAN+rVV10 was typically 35 to 45% narrower than by G₀W₀ in our tests."], "values": {"filled_shells": {"C 2p": {"electrons_per_atom": 3.0, "centre_eV": null, "lower_mark_eV": null, "upper_mark_eV": -0.9}, "H 1s": {"electrons_per_atom": 0.7, "centre_eV": -5.59, "lower_mark_eV": -9.7, "upper_mark_eV": -2.7}, "B 2p": {"electrons_per_atom": 2.0, "centre_eV": null, "lower_mark_eV": null, "upper_mark_eV": -1.8}, "Br 4p": {"electrons_per_atom": 5.2, "centre_eV": -2.0, "lower_mark_eV": -4.8, "upper_mark_eV": -0.8}, "Cl 3p": {"electrons_per_atom": 5.1, "centre_eV": -3.01, "lower_mark_eV": -6.6, "upper_mark_eV": -1.0}}, "shares_within_0.3_eV_of_the_valence_band_top_percent": {"C 2p": 66, "Cl 3p": 32, "Br 4p": 1, "the rest": 1}, "shares_within_0.3_eV_of_the_conduction_band_bottom_percent": {"C 2p": 47, "B 2p": 37, "Br 4p": 8, "Cl 3p": 5, "the rest": 2}, "shares_of_the_highest_filled_state_percent": {"C 2p": 66, "Cl 3p": 31, "Br 4p": 1, "the rest": 1}, "shares_of_the_lowest_empty_state_percent": {"C 2p": 47, "B 2p": 36, "Br 4p": 7, "Cl 3p": 7, "the rest": 3}}, "structure": {"cell": {"a": 20.922, "b": 3.83, "c": 17.902, "beta": 103.2}, "sites": [["C", "8f", 0.0374, 0.1803, 0.0731], ["C", "8f", 0.0698, 0.1447, 0.0117], ["C", "8f", 0.0705, 0.3422, 0.1408], ["C", "8f", 0.1337, 0.271, 0.0213], ["C", "8f", 0.1345, 0.4624, 0.1497], ["C", "8f", 0.1663, 0.4256, 0.0896], ["H", "8f", 0.0467, 0.3741, 0.1882], ["H", "8f", 0.1594, 0.2477, 0.9753], ["B", "8f", 0.0332, 0.036, 0.4368], ["Br", "8f", 0.0763, 0.0769, 0.3526], ["Cl", "8f", 0.1732, 0.3484, 0.7348], ["Cl", "8f", 0.2456, 0.4297, 0.5989]], "relaxed_in": "r²SCAN+rVV10", "starting_structure": "a measured one from the Crystallography Open Database"}, "ground_state": {"method": "r²SCAN+rVV10", "program": "our DFT code", "energy_above_hull_meV_per_atom": 272, "magnetic_order": "none"}, "notes_on_the_results": {"notes": ["Part of C 2p lies far down, among the s bands, which pull its lower mark down to −12.4 eV, and can pull its centre too, which comes out at −5.32 eV, so neither is given as a value.", "Part of B 2p lies far down, among the s bands, which pull its lower mark down to −14.2 eV, and can pull its centre too, which comes out at −5.13 eV, so neither is given as a value."]}, "run_times": {"this_property": ["Our DFT code, r²SCAN+rVV10 single point with density of states (48 atoms, 147 k-points, 900-point k-mesh for the density of states): 2.7 min on 16 vCPUs (AMD EPYC)."]}}